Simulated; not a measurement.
{"formula": "SrCdPF", "space_group": "P4/nmm", "property": "refractive index and optical absorption", "method": {"name": "r²SCAN by independent particles, moved to HSE06's gap, without excitons, local fields, phonons or spin–orbit coupling", "program": "dft", "known_error": "In our tests on 54 crystals with direct gaps over 1.2 eV, it missed the refractive index measured below the gap by 3% on average, while Abbe numbers were about a quarter too high, and absorption near the edge was often only half the measured."}, "notes": ["The onsets share the error of HSE06's gap. In our tests on 150 semiconductors to which it gave 1 to 4 eV, HSE06 missed the measured gap by 0.3 eV on average, and was up to about 1 eV too narrow in ionic ones.", "The remaining notes are on the crystal's structure and ground state.", "The gap in r²SCAN is typically 20 to 30% too narrow, by our tests."], "caution": "Some of these results are doubtful; see the notes after them.", "structure": {"origin_choice": 2, "cell": {"a": 4.219, "c": 9.098}, "sites": [["Sr", "2c", 0.25, 0.25, 0.3532], ["Cd", "2a", 0.75, 0.25, 0], ["P", "2c", 0.25, 0.25, 0.8163], ["F", "2b", 0.75, 0.25, 0.5]], "relaxed_in": "r²SCAN", "starting_structure": "a calculated one from the Alexandria database"}, "values": {"refractive_index_at_long_wavelengths": 2.65, "electronic_permittivity": 7.01, "refractive_index_at_589_nm": 3.05, "refractive_index_at_589_nm_by_polarisation": {"across c": 3.17, "along c": 2.77}, "birefringence_at_long_wavelengths": 0.156, "birefringence_at_589_nm": 0.405, "abbe_number": null, "onset_of_direct_absorption_at_1_per_μm_eV": 2.05, "onset_above_band_gap_eV": 0.03, "onset_of_direct_absorption_at_10_per_μm_eV": 2.78, "direct_absorption_at_589_nm_per_μm": 1.8, "efficiency_of_an_ideal_solar_cell_0.5_μm_thick_by_direct_absorption_percent": 20.9}, "ground_state": {"method": "r²SCAN", "program": "dft", "energy_above_hull_meV_per_atom": 39, "magnetic_order": "none"}, "notes_on_the_results": {"notes": ["Every transition is moved up by 0.30 eV, which makes the least direct gap 2.01 eV, as in HSE06. That is also its band gap.", "The transition across r²SCAN's least direct gap, at Γ, is allowed: its Kane energy 2|p|²/m is 4.09 eV, as a mean over polarisations (6.1 across c and 0.00 along c). That is summed over the 2 transitions within about 0.03 eV of the lowest.", "Some polarisation reaches 1 per μm at 2.03 eV, and at 2.75 eV all of them do, a spread of 0.72 eV. By axis, it is first reached at 2.03 eV across c and 2.75 eV along c.", "Up to 9 eV, the mean ε₂, smoothed by 0.1 eV, has peaks of 17 at 4.3 eV and 14 at 5.2 eV.", "Light of 589 nm lies above the direct gap, so the index there is the real part of a complex one, which we haven't tested and which can change fast with the wavelength. The mean index rises by 0.2722 from 656 to 486 nm, for an Abbe number of 7.5, which doesn't count, since the crystal absorbs at or near those wavelengths.", "Sunlight (AM1.5G) offers 14.3 mA/cm² above the band gap of 2.01 eV, of which a film 500 nm thick on a mirror, with no reflection at its front, absorbs 13.3. With only the radiative loss of a perfect absorber with that gap, a film's efficiency would be 20.9%."]}, "run_times": {"this_property": ["HSE06 single point (8 atoms, 64 k-points): 13 s on 16 vCPUs (Intel Xeon).", "r²SCAN single point with independent-particle optics (8 atoms, 100 k-points, 50-point k-mesh for the optics, 84 bands, k·p interpolation between the k-points): 56 s on 4 vCPUs (Intel Xeon).", "r²SCAN single point with independent-particle optics (8 atoms, 100 k-points, 1 k-point for the optics, 24 empty bands): 9 s on 4 vCPUs (Intel Xeon).", "Together these used 7.8 vCPU-minutes."]}}